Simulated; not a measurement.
{"formula": "Sr2LaBiO6", "space_group": "P2_1/c", "property": "orbital make-up of the electronic states", "method": {"name": "r²SCAN, with Löwdin's projections of the states", "program": "our DFT code", "known_error": "In our tests on 61 crystals, our DFT code and VASP agreed within 0.05 eV on a centre and 1 point on a share nine times in ten, but another choice of orbitals often changes a share by 10 to 60% of itself, and typically moves a centre by 0.1 eV, or by 0.3 for an early metal's d and 0.7 for a metal's p."}, "notes": ["Our DFT code projects the states on free atoms' orbitals, made orthogonal by Löwdin's method, and our own script averages over energy, so counts and shares are approximate.", "A shell's centre is the mean energy of the middle 80% of its filled states, over all its element's atoms, and its marks are the means around their 10% and 90% points. Its count includes its share of the bonds, so a formally empty shell has one too.", "What a shell has below the lowest energy that is counted, as in the 2s bands of N, O and F, is left out, so its count can be short.", "Energies are from the valence-band top, and states are counted down to −12 eV, or −17 for Bi 6s. A shell may have gaps between its marks, so its centre is a mean and needn't be a level. Weight in a distant band can pull a mark far out, and the centre too.", "The shares of the highest filled and the lowest empty state are means over any states that are degenerate with them. Those within 0.3 eV can differ, since a flatter band nearby can outweigh that state.", "The rest of the states lies in shells that aren't named, such as most elements' outer s, or in no orbital, as between the atoms. Most metals' empty p shells aren't projected on, so their neighbours' counts and shares take in part of that weight.", "The empty d shell of Sr is projected on for the shares, and not for the counts.", "The d shells of Sr and La are wide enough to take in part of the neighbours' states, so their weight in the filled states can be too high.", "The f shell of La is empty in the free atom, so its count is mixed in from other states, and its weight in the filled states depends much on the projection.", "These states are calculated without spin–orbit coupling, which would split Bi 6p.", "The remaining notes are on the crystal's structure and ground state.", "The gap in r²SCAN is typically 20 to 30% too narrow, by our tests."], "caution": "The crystal's structure or ground state is in some doubt; see the notes after the results.", "structure": {"cell": {"a": 5.986, "b": 6.184, "c": 10.441, "beta": 124.68}, "sites": [["Sr", "4e", 0.2628, 0.0493, 0.7484], ["La", "2a", 0, 0, 0], ["Bi", "2d", 0.5, 0, 0.5], ["O", "4e", 0.1603, 0.0468, 0.2675], ["O", "4e", 0.2681, 0.6883, 0.0521], ["O", "4e", 0.3797, 0.2186, 0.0624]], "relaxed_in": "r²SCAN", "starting_structure": "a calculated one from the Materials Project"}, "values": {"filled_shells": {"La 5d": {"electrons_per_atom": 1.2, "centre_eV": -1.96, "lower_mark_eV": -3.6, "upper_mark_eV": -0.9}, "La 4f": {"electrons_per_atom": 0.3, "centre_eV": -0.98, "lower_mark_eV": -2.8, "upper_mark_eV": -0.3}, "Bi 6s": {"electrons_per_atom": 1.0, "centre_eV": -7.94, "lower_mark_eV": -10.2, "upper_mark_eV": -7.7}, "Bi 6p": {"electrons_per_atom": 1.1, "centre_eV": -3.35, "lower_mark_eV": -3.7, "upper_mark_eV": -2.8}, "O 2p": {"electrons_per_atom": 5.0, "centre_eV": -1.31, "lower_mark_eV": -3.3, "upper_mark_eV": -0.4}}, "shares_within_0.3_eV_of_the_valence_band_top_percent": {"O 2p": 93, "Sr 4d": 2, "La 4f": 1, "La 5d": 1, "the rest": 4}, "shares_within_0.3_eV_of_the_conduction_band_bottom_percent": {"O 2p": 43, "Bi 6s": 31, "La 5d": 14, "Sr 4d": 3, "La 4f": 1, "the rest": 7}, "shares_of_the_highest_filled_state_percent": {"O 2p": 93, "Sr 4d": 1, "La 4f": 1, "the rest": 4}, "shares_of_the_lowest_empty_state_percent": {"O 2p": 40, "Bi 6s": 32, "La 5d": 17, "Sr 4d": 4, "the rest": 7}}, "ground_state": {"method": "r²SCAN", "program": "our DFT code", "energy_above_hull_meV_per_atom": 0, "magnetic_order": "none"}, "notes_on_the_results": {"notes": ["The remaining notes are on the crystal's structure and ground state.", "Learned potentials relaxed some other structures of this formula and put them higher, and DFT didn't calculate them, so one may still be lower."]}, "run_times": {"this_property": ["Our DFT code, r²SCAN single point with density of states, 2 runs (20 atoms, 60 k-points, 630-point k-mesh for the density of states): 43 s each on 16 vCPUs (AMD EPYC).", "Of these, the runs added for the analysis of the shells (methods run: r²SCAN) used 11 vCPU-minutes.", "Of these, the runs added for the analysis of the band edges (methods run: r²SCAN) used 11 vCPU-minutes.", "A calculation may also rest on runs that weren't added for it."]}}